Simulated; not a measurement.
{"series": "Atoms on a site of S, beside a vacancy on a site of S across the layer, in monolayer PtS₂", "what_changes": "what is put in", "about": "These values are gathered from the members' own records, and the series may have further members that aren't given here. A pair of members is compared in the methods that have both. The methods disagree on it if two put it in opposite orders, each by more than any stated margin, and it's otherwise too close to tell if one is within that margin. Signs are counted likewise. A percentage is null where the mean size is within the margin. Agreement between methods doesn't show that they're right.", "quantities": [{"quantity": "the neutral defect's formation energy, with every element from its own phase, in eV", "methods_and_checks": ["Plane-wave DFT, of single defects or pairs in free-standing monolayers, in cells of 72 to 252 sites at Γ, with no spin–orbit coupling. Each charge's lowest shape and spin was searched for, and charged cells are corrected to a lone defect. HSE06, r²SCAN+rVV10 and rev-vdW-DF2 are relaxed on their own lattices. The screened hybrid, whose exact exchange follows the sheet's screening, is a single point on HSE06's structure. X_Y is X on a site of Y, v a vacancy, ad an adatom and i an interstitial. The levels missed their lab check, by about 15% of the gap against 12 that were measured on substrates, and ordered those no better than chance. HSE06's type of doping was right in 24 of 26 cases. No formation energy was checked against a measurement."], "members": [{"member": "v_S–v_S(across)", "HSE06": 4.47, "r²SCAN+rVV10": 4.46, "rev-vdW-DF2": 4.05}, {"member": "Pt_S–v_S(across)", "note": "Its reservoir is a metal that HSE06 suits poorly. The defect overlaps its images, so this value depends on the cell's size. In r²SCAN+rVV10 it moves by +0.18 eV from Γ to the zone's boundary.", "HSE06": 4.27, "r²SCAN+rVV10": 4.62, "rev-vdW-DF2": 4.26}], "agreement": {"margin": 0.1, "all methods": {"on_each_member's_sign": {"agree": 2, "disagree": 0}, "on_each_pair's_order": {"agree": 0, "disagree": 1}}, "r²SCAN+rVV10 against HSE06": {"on_each_member's_sign": {"agree": 2, "disagree": 0}, "on_each_pair's_order": {"agree": 0, "disagree": 1}, "mean_difference": 0.17, "mean_absolute_difference_as_percent_of_the_mean_size": 4.1, "mean_absolute_difference_in_changes_between_members_as_percent_of_their_mean_size": 180.0}, "rev-vdW-DF2 against HSE06": {"on_each_member's_sign": {"agree": 2, "disagree": 0}, "on_each_pair's_order": {"agree": 0, "disagree": 1}, "mean_difference": -0.215, "mean_absolute_difference_as_percent_of_the_mean_size": 4.9, "mean_absolute_difference_in_changes_between_members_as_percent_of_their_mean_size": 205.0}}}, {"quantity": "the (+1/0) level, in eV above the middle of each method's own gap", "methods_and_checks": ["Plane-wave DFT, of single defects or pairs in free-standing monolayers, in cells of 72 to 252 sites at Γ, with no spin–orbit coupling. Each charge's lowest shape and spin was searched for, and charged cells are corrected to a lone defect. HSE06, r²SCAN+rVV10 and rev-vdW-DF2 are relaxed on their own lattices. The screened hybrid, whose exact exchange follows the sheet's screening, is a single point on HSE06's structure. X_Y is X on a site of Y, v a vacancy, ad an adatom and i an interstitial. The levels missed their lab check, by about 15% of the gap against 12 that were measured on substrates, and ordered those no better than chance. HSE06's type of doping was right in 24 of 26 cases. No formation energy was checked against a measurement."], "members": [{"member": "v_S–v_S(across)", "note": "HSE06's gap is 2.69 eV.", "HSE06": -0.63, "screened hybrid": -0.67, "r²SCAN+rVV10": -0.73, "rev-vdW-DF2": -0.7}, {"member": "Pt_S–v_S(across)", "note": "HSE06's gap is 2.69 eV.", "HSE06": -0.65, "screened hybrid": -0.68, "r²SCAN+rVV10": -0.71, "rev-vdW-DF2": -0.7}], "agreement": {"margin": 0.1, "all methods": {"on_each_member's_sign": {"agree": 2, "disagree": 0}, "on_each_pair's_order": {"agree": 0, "disagree": 0, "too_close_to_tell": 1}}, "screened hybrid against HSE06": {"on_each_member's_sign": {"agree": 2, "disagree": 0}, "on_each_pair's_order": {"agree": 0, "disagree": 0, "too_close_to_tell": 1}, "mean_difference": -0.035, "mean_absolute_difference_as_percent_of_the_mean_size": 5.5, "mean_absolute_difference_in_changes_between_members_as_percent_of_their_mean_size": null}, "r²SCAN+rVV10 against HSE06": {"on_each_member's_sign": {"agree": 2, "disagree": 0}, "on_each_pair's_order": {"agree": 0, "disagree": 0, "too_close_to_tell": 1}, "mean_difference": -0.08, "mean_absolute_difference_as_percent_of_the_mean_size": 12.5, "mean_absolute_difference_in_changes_between_members_as_percent_of_their_mean_size": null}, "rev-vdW-DF2 against HSE06": {"on_each_member's_sign": {"agree": 2, "disagree": 0}, "on_each_pair's_order": {"agree": 0, "disagree": 0, "too_close_to_tell": 1}, "mean_difference": -0.06, "mean_absolute_difference_as_percent_of_the_mean_size": 9.4, "mean_absolute_difference_in_changes_between_members_as_percent_of_their_mean_size": null}}}, {"quantity": "the (0/-1) level, in eV above the middle of each method's own gap", "methods_and_checks": ["Plane-wave DFT, of single defects or pairs in free-standing monolayers, in cells of 72 to 252 sites at Γ, with no spin–orbit coupling. Each charge's lowest shape and spin was searched for, and charged cells are corrected to a lone defect. HSE06, r²SCAN+rVV10 and rev-vdW-DF2 are relaxed on their own lattices. The screened hybrid, whose exact exchange follows the sheet's screening, is a single point on HSE06's structure. X_Y is X on a site of Y, v a vacancy, ad an adatom and i an interstitial. The levels missed their lab check, by about 15% of the gap against 12 that were measured on substrates, and ordered those no better than chance. HSE06's type of doping was right in 24 of 26 cases. No formation energy was checked against a measurement."], "members": [{"member": "v_S–v_S(across)", "note": "HSE06's gap is 2.69 eV.", "HSE06": 0.51, "screened hybrid": 0.53, "r²SCAN+rVV10": 0.62, "rev-vdW-DF2": 0.66}, {"member": "Pt_S–v_S(across)", "note": "HSE06's gap is 2.69 eV.", "HSE06": 0.65, "screened hybrid": 0.66, "r²SCAN+rVV10": 0.74, "rev-vdW-DF2": 0.79}], "agreement": {"margin": 0.1, "all methods": {"on_each_member's_sign": {"agree": 2, "disagree": 0}, "on_each_pair's_order": {"agree": 1, "disagree": 0}}, "screened hybrid against HSE06": {"on_each_member's_sign": {"agree": 2, "disagree": 0}, "on_each_pair's_order": {"agree": 1, "disagree": 0}, "mean_difference": 0.015, "mean_absolute_difference_as_percent_of_the_mean_size": 2.6, "mean_absolute_difference_in_changes_between_members_as_percent_of_their_mean_size": 7.1}, "r²SCAN+rVV10 against HSE06": {"on_each_member's_sign": {"agree": 2, "disagree": 0}, "on_each_pair's_order": {"agree": 1, "disagree": 0}, "mean_difference": 0.1, "mean_absolute_difference_as_percent_of_the_mean_size": 17.2, "mean_absolute_difference_in_changes_between_members_as_percent_of_their_mean_size": 14.3}, "rev-vdW-DF2 against HSE06": {"on_each_member's_sign": {"agree": 2, "disagree": 0}, "on_each_pair's_order": {"agree": 1, "disagree": 0}, "mean_difference": 0.145, "mean_absolute_difference_as_percent_of_the_mean_size": 25.0, "mean_absolute_difference_in_changes_between_members_as_percent_of_their_mean_size": 7.1}}}]}